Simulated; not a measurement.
{"formula": "Ag8MnSe6", "space_group": "Pmn2_1", "property": "magnetic ground state among collinear orders", "method": {"name": "r²SCAN", "program": "dft", "known_error": "On metals of V to Ni other than oxides and halides in our tests, it told rightly whether a magnet has a net moment or is an antiferromagnet in 82 of 96, made strong magnets' net moments 14% too large on average, and gave moments to 13 of 22 that have no magnetic order. Its competing phases and elements may have used any of our builds. Put on one zero, their energies agreed within 0.13 meV per atom in nine of ten, but about one magnetic run in fifty ended in another state."}, "notes": ["The moments are spins alone, and a site's is that within a sphere whose radius is about 0.4 of its atom's shortest bond.", "A label such as Ag1 counts that element's sites, in the structure's order.", "The polarisation is averaged over about 0.1 eV.", "r²SCAN can give a metal moments that are too large, or that the real one lacks, and can choose the wrong order."], "caution": "Some of these results are doubtful; see the notes after them.", "structure": {"cell": {"a": 7.894, "b": 7.754, "c": 10.898}, "sites": [["Ag", "2a", 0, 0.1388, 0], ["Ag", "2a", 0, 0.1816, 0.4449], ["Ag", "4b", 0.1893, 0.0107, 0.2464], ["Ag", "4b", 0.2017, 0.6321, 0.8446], ["Ag", "4b", 0.2478, 0.6642, 0.1183], ["Mn", "2a", 0, 0.7746, 0.4857], ["Se", "2a", 0, 0.2971, 0.2232], ["Se", "2a", 0, 0.5478, 0.6371], ["Se", "2a", 0, 0.7971, 1.0004], ["Se", "2a", 0, 0.999, 0.637], ["Se", "4b", 0.2498, 0.7226, 0.3698]], "relaxed_in": "r²SCAN", "starting_structure": "a calculated one from the Alexandria database"}, "values": {"magnetic_order": "ferromagnetic", "kind_of_order_is_decided_in_this_method": true, "net_moment_μB_per_formula_unit": 3.0, "magnetisation_T": 0.1, "site_moments_μB": {"Ag1": -0.04, "Ag5": -0.04, "Mn": 3.53, "Se2": -0.13, "Se3": -0.04, "Se4": -0.08, "Se5": -0.11}, "spin_polarisation_at_fermi_level_percent": 99, "whole_band_gap_of_the_insulating_spin_eV": 0.88, "list_of_orders": [{"order": "parallel spins", "energy_meV_per_magnetic_atom": 0}, {"order": "spins opposed in all of the Mn–Mn pairs at 7.58 Å and all at 7.75 Å", "energy_meV_per_magnetic_atom": 56}, {"order": "spins opposed in 1/4 of the Mn–Mn pairs at 7.58 Å and none at 7.75 Å", "energy_meV_per_magnetic_atom": 62}, {"order": "spins opposed in none of the Mn–Mn pairs at 7.58 Å and all at 7.75 Å", "energy_meV_per_magnetic_atom": 87}]}, "ground_state": {"method": "r²SCAN", "program": "dft", "energy_above_hull_meV_per_atom": 32}, "notes_on_the_results": {"notes": ["By their coarse meshes of k-points, the list's energies can be several meV off.", "This is the lowest state found from seven collinear starts. The list's distances and energies, per Mn, are from rougher runs with fewer k-points, on the structure relaxed from parallel spins. With the two compared states relaxed and with the full k-points, the best other state lies 53 meV per Mn higher. The list leaves out further states, from +110 up.", "It is a half-metal, with its gap in the minority spin."]}}